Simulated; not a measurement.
{"formula": "Sr5Cd2Sb5F", "space_group": "Cmcm", "property": "electric field gradients and quadrupole couplings", "method": {"name": "r²SCAN+rVV10", "program": "dft", "known_error": "In our tests on 74 crystals, 83 quadrupole couplings of various elements lay typically 10% from the measured ones, and within 25% four times in five, though small ones can be far off."}, "notes": ["The gradients are for atoms at rest. Vzz is the tensor's principal value of largest size. A coupling is the size of eQVzz/h, for the isotope's tabulated quadrupole moment Q (Stone, IAEA, INDC(NDS)-0833, 2021). A site's number counts its element's sites in the structure's order.", "Spin–orbit coupling is left out, which can move the gradients at and beside Sb. In our tests it moved some heavy elements' by next to nothing, and Bi's in Bi₂Se₃ by over half."], "caution": "The crystal's structure or ground state is in some doubt; see the notes after the results.", "structure": {"cell": {"a": 4.753, "b": 22.161, "c": 14.777}, "sites": [["Sr", "4a", 0, 0, 0], ["Sr", "4c", 0, 0.0976, 0.25], ["Sr", "4c", 0, 0.8988, 0.25], ["Sr", "8f", 0, 0.2716, 0.12], ["Cd", "8f", 0, 0.3686, 0.586], ["Sb", "4c", 0, 0.7068, 0.25], ["Sb", "8f", 0, 0.1494, 0.5189], ["Sb", "8f", 0, 0.4954, 0.6546], ["F", "4c", 0, 0.3444, 0.25]], "relaxed_in": "r²SCAN+rVV10", "starting_structure": "a measured one from the Crystallography Open Database"}, "values": {"sites": {"Sr1": {"Vzz_1e21_V_per_m2": 3.8, "asymmetry": 0.61, "isotope": "87Sr", "quadrupole_coupling_size_MHz": 28.0, "highest_NQR_line_MHz": 4.53}, "Sr2": {"Vzz_1e21_V_per_m2": 3.83, "asymmetry": 0.3, "isotope": "87Sr", "quadrupole_coupling_size_MHz": 28.2, "highest_NQR_line_MHz": 4.67}, "Sr3": {"Vzz_1e21_V_per_m2": 3.0, "asymmetry": 0.36, "isotope": "87Sr", "quadrupole_coupling_size_MHz": 22.1, "highest_NQR_line_MHz": 3.65}, "Sr4": {"Vzz_1e21_V_per_m2": -2.29, "asymmetry": 0.22, "isotope": "87Sr", "quadrupole_coupling_size_MHz": 16.9, "highest_NQR_line_MHz": 2.8}, "Cd": {"Vzz_1e21_V_per_m2": 4.17, "asymmetry": 0.45}, "Sb1": {"Vzz_1e21_V_per_m2": -17.0, "asymmetry": 0.72, "Vzz_axis": "along a", "isotope": "121Sb", "quadrupole_coupling_size_MHz": 224, "highest_NQR_line_MHz": 62.0}, "Sb2": {"Vzz_1e21_V_per_m2": -20.6, "asymmetry": 0.26, "Vzz_axis": "at 88° to its shortest bond (to Cd)", "isotope": "121Sb", "quadrupole_coupling_size_MHz": 270, "highest_NQR_line_MHz": 79.9}, "Sb3": {"Vzz_1e21_V_per_m2": 38.8, "asymmetry": 0.56, "Vzz_axis": "towards a neighbouring Sb", "isotope": "121Sb", "quadrupole_coupling_size_MHz": 510, "highest_NQR_line_MHz": 145}, "F": {"Vzz_1e21_V_per_m2": 1.38, "asymmetry": 0.17}}}, "ground_state": {"method": "r²SCAN+rVV10", "program": "dft", "energy_above_hull_meV_per_atom": 0, "magnetic_order": "none"}, "notes_on_the_results": {"notes": ["By Löwdin's projections, Sb1's p orbital along the axis of Vzz holds 1.43 electrons, and the two across it 1.36 each on average; Sb2's p orbital along the axis of Vzz holds 1.49 electrons, and the two across it 1.36 each on average; Sb3's p orbital along the axis of Vzz holds 0.97 electrons, and the two across it 1.42 each on average. These counts move charge from anions to cations, so they compare only between sites with like neighbours, and to about 0.03 electron. In our tests such counts followed large changes of a gradient, but not always those of about 10%.", "At Sr1, Sr2, Sr3, Sr4, Cd and F, a coarser mesh of k-points may change the gradient by up to a quarter, or by 0.04 × 10²¹ V/m² where it is small.", "The remaining notes are on the crystal's structure and ground state.", "The ground state's bands, in r²SCAN+rVV10, touch or overlap only slightly, and that functional can close a real gap."]}, "run_times": {"this_property": ["r²SCAN+rVV10 single point with electric field gradients, 2 runs (26 atoms): 30 s (80 k-points) and 39 s (144 k-points) on 16 vCPUs (AMD EPYC).", "r²SCAN+rVV10 single point (26 atoms, 144 k-points): 58 s on 16 vCPUs (AMD EPYC).", "Together these used 34 vCPU-minutes."]}}